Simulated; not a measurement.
{"formula": "Na3Y(CO3)3", "space_group": "Ama2", "property": "relaxed structure and formation energy", "method": {"name": "r²SCAN", "program": "dft", "known_error": "On oxides and halides in our tests, it missed measured formation enthalpies by 0.07 eV per atom and volumes by 1% on average. Its competing phases and elements may have used any of our builds. Put on one zero, their energies agreed within 0.13 meV per atom in nine of ten, but about one magnetic run in fifty ended in another state."}, "notes": ["A learned potential took the relaxation's first steps, and DFT finished it. No distortion of lower symmetry was looked for, except any that an order of spins or orbitals brings, so the crystal may be unstable against one.", "The hull is built from a list of measured and predicted phases of these elements, in the same method. Most of those were relaxed by a learned potential and then loosely by DFT, which in a few left the potential's cell as it was.", "In our tests the cohesive energies of 22 transition metals missed by 0.4 eV per atom on average, and a compound carries its elements' errors in proportion.", "A label such as Na1 counts that element's sites, in the structure's order.", "The formation energy is relative to bcc Na, hcp Y (ferromagnetic in r²SCAN, unlike the real metal; the moments lower that metal by about 40 meV per Y atom), graphite and O₂ molecules.", "Our list of phases has no other structure of this formula, so none was compared.", "The gap in r²SCAN is typically 20 to 30% too narrow, by our tests."], "caution": "Some of these results are doubtful; see the notes after them.", "structure": {"cell": {"a": 9.85, "b": 10.883, "c": 7.03}, "sites": [["Na", "4a", 0, 0, 0], ["Na", "4b", 0.25, 0.0189, 0.3154], ["Na", "4b", 0.25, 0.2967, 0.4292], ["Y", "4b", 0.25, 0.2281, 0.9279], ["C", "4b", 0.25, 0.0129, 0.7019], ["C", "8c", 0.0016, 0.293, 0.7553], ["O", "4b", 0.25, 0.0116, 0.888], ["O", "4b", 0.25, 0.1183, 0.6208], ["O", "4b", 0.25, 0.4126, 0.1079], ["O", "8c", 0.0135, 0.191, 0.8434], ["O", "8c", 0.1099, 0.3586, 0.732], ["O", "8c", 0.1139, 0.1686, 0.1957]], "relaxed_in": "r²SCAN", "before_relaxation": {"source": "a measured one from the Crystallography Open Database", "space_group": "Ama2", "cell": {"a": 9.82, "b": 10.883, "c": 7.038}, "sites": [["Na", "4a", 0, 0, 0], ["Na", "4b", 0.25, 0.0185, 0.3181], ["Na", "4b", 0.25, 0.2949, 0.4326], ["Y", "4b", 0.25, 0.2283, 0.9318], ["C", "4b", 0.25, 0.0119, 0.7051], ["C", "8c", 0.0014, 0.2931, 0.7572], ["O", "4b", 0.25, 0.0111, 0.8905], ["O", "4b", 0.25, 0.1173, 0.6249], ["O", "4b", 0.25, 0.412, 0.1119], ["O", "8c", 0.0119, 0.1923, 0.8479], ["O", "8c", 0.1101, 0.3574, 0.7352], ["O", "8c", 0.1135, 0.1674, 0.1971]]}}, "values": {"formation_energy_eV_per_atom": -2.155, "energy_above_hull_meV_per_atom": 0, "cohesive_energy_eV_per_atom": 5.64, "band_gap_eV": 5.71, "density_g_per_cm3": 2.98, "volume_Å3_per_atom": 11.77, "magnetic_order": "none", "dimensions_of_bonding": 3, "is_polar": true, "nearest_neighbours_Å": {"C–O": 1.28, "Na–O": 2.27, "Y–O": 2.37}, "neighbours": {"Na1": "8 O at 2.36 to 2.59 Å", "Na2": "7 O (6 at 2.27 to 2.40 and 1 at 3.01 Å)", "Na3": "9 O at 2.36 to 2.67 Å", "Y": "9 O at 2.37 to 2.47 Å", "C1 and C2": "3 O at 1.28 to 1.31 Å", "O1": "1 C at 1.31 Å, 4 Na (1 at 2.36, 2 at 2.59 and 1 at 3.01 Å) and 1 Y at 2.37 Å", "O2 and O3": "1 C at 1.28 Å, 2 Na at 2.36 to 2.59 Å and 1 Y at 2.37 to 2.47 Å", "O4": "1 C at 1.28 Å, 2 Na at 2.36 and 2.67 Å and 1 Y at 2.44 Å", "O5 and O6": "1 C at 1.28 to 1.29 Å, 3 Na at 2.27 to 2.62 Å and 1 Y at 2.40 to 2.41 Å"}, "shortest_distances_of_other_pairs_Å": {"Na–C": 2.72, "Na–Na": 3.13, "Na–Y": 3.26}, "lowest_mixture_of_other_formulas": [{"formula": "Na5Y(CO3)4", "space_group": "P2_1/c", "share_of_atoms": 0.688, "formation_energy_eV_per_atom": -2.077, "structure_is_from": "the Materials Project"}, {"formula": "NaY(CO3)2", "space_group": "C2/c", "share_of_atoms": 0.312, "formation_energy_eV_per_atom": -2.277, "structure_is_from": "Alexandria"}], "energy_above_that_mixture_meV_per_atom": -16}, "measured": ["Measured at an unlisted temperature: a = 9.820 Å, b = 10.883 Å and c = 7.038 Å (Luo et al., CrystEngComm, 2014; COD 7216451). The relaxed volume is 0.2% larger. In the measured cell, the relaxed fractional coordinates put every atom within 0.03 Å of its measured place.", "Measured: volume 11.75 Å³/atom (293 K, diffraction)."], "notes_on_the_results": {"notes": ["Through its 8 O, Na1 shares faces with 4 Na and 2 Y, edges with 2 C, and corners with 4 Na, 2 Y and 4 C. Through its 7 O, Na2 shares faces with 4 Na and 2 Y, an edge with 1 C, and corners with 1 Na, 1 Y and 5 C. Through its 9 O, Na3 shares faces with 4 Na and 2 Y, edges with 3 C, and corners with 3 Na, 3 Y and 3 C. Through its 9 O, Y shares faces with 6 Na, edges with 3 C, and corners with 6 Na and 3 C. Through its 3 O, each C shares edges with 2 Na and 1 Y, and corners with 4 Na and 1 Y.", "The relaxed crystal is itself among the listed phases, one from the Materials Project, and the Materials Project or the COD lists a sample in its space group.", "No moments survive from a start with parallel spins.", "Whether the band gap is direct is left open, since the calculated cell is nearly 2 copies of a smaller one, whose bands it folds together."]}, "run_times": {"relaxation_and_ground_state": ["The learned potential PET-MAD, first guess at the structure, which DFT may not use (32 atoms): 26 s on 4 vCPUs (AMD EPYC).", "r²SCAN single point (32 atoms, 32 k-points, spin-polarised): 33 s on 4 vCPUs (AMD EPYC).", "r²SCAN single point (32 atoms, 108 k-points): 14 s on 16 vCPUs (AMD EPYC).", "r²SCAN relaxation (32 atoms, 32 k-points, 5 steps): 14 s on 16 vCPUs (AMD EPYC).", "r²SCAN single point with band energies (32 atoms, 32 k-points, bands at 54 k-points): 18 s on 16 vCPUs (AMD EPYC).", "r²SCAN single point with band energies (32 atoms, 32 k-points, bands at 4 k-points): 21 s on 4 vCPUs (AMD EPYC).", "Together these used 18 vCPU-minutes."]}}